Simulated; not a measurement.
{"formula": "Ba2Mg3ZnSn4", "space_group": "P-4m2", "property": "optical response and colour of a metal", "method": {"name": "r²SCAN", "program": "dft", "known_error": "In our tests on 21 metals, its reflectance near 633 nm missed the measured one by 4 percentage points in the median, but by 19 to 28 in copper, TiN and AuAl₂, and in an earlier test by 38 in VN."}, "notes": ["The spectrum is that of independent particles, without local fields or spin–orbit coupling. The free electrons' damping isn't calculated, but taken as 0.1 eV. The transitions between bands are smeared by 0.1 eV, and their lifetimes, which would smooth peaks and dips, are left out.", "A reflectance is a flat surface's at normal incidence, and the colour is that of its mirror reflection in daylight. They and ε are means over polarisations. The film is free-standing and has that mean ε, and the sunlight is AM1.5G. The sphere is far smaller than the wavelength, and a value for a range is a mean over photon energy.", "The lowest plasmon is taken as the first energy at which ε₁ rises through zero with an ε₂ under 2, or under 5 if that zero is sharp. The strongest peak of energy loss can lie far higher. Over 8 eV ε₁ often grazes zero, so the plasmon can be many eV wide, and another zero could have counted. Its energy hasn't been tested against measurement."], "values": {"unscreened_plasma_energy_of_free_electrons_eV": 4.3, "least_unscreened_plasma_energy_over_polarisations_eV": 0.72, "polarisation_of_plasmon_and_onset": "across c", "lowest_plasmon_eV": 11.15, "interband_onset_eV": null, "reflectance_percent": {"450 nm": 57, "550 nm": 52, "633 nm": 46, "650 nm": 46}, "permittivity_at_633_nm": {"ε1": 11, "ε2": 18}, "interband_ε2": {"0.5 eV": 26, "0.75 eV": 12, "1 eV": 8.3, "1.25 eV": 7.7, "1.5 eV": 11, "2 eV": 18, "3 eV": 18, "5 eV": 4.7}, "colour_CIELAB": {"L*": 77, "a*": -3, "b*": -5, "C*": 6}, "sunlight_absorbed_by_an_opaque_piece_percent": 46, "daylight_through_a_10_nm_film_percent": 19, "width_of_hyperbolic_range_eV": 0.84, "absorption_of_a_small_sphere_in_water_um2_per_um3": {"400 to 700 nm": 11, "700 to 1350 nm": 7.3}, "mean_interband_ε2_from_800_to_2500_nm": 11}, "structure": {"cell": {"a": 4.859, "c": 11.996}, "sites": [["Ba", "2g", 0, 0.5, 0.2437], ["Mg", "1a", 0, 0, 0], ["Mg", "2g", 0, 0.5, 0.6365], ["Zn", "1b", 0.5, 0.5, 0], ["Sn", "1c", 0.5, 0.5, 0.5], ["Sn", "1d", 0, 0, 0.5], ["Sn", "2g", 0, 0.5, 0.871]], "relaxed_in": "r²SCAN", "starting_structure": "a calculated one from the Alexandria database"}, "ground_state": {"method": "r²SCAN", "program": "dft", "energy_above_hull_meV_per_atom": 46, "magnetic_order": "none"}, "notes_on_the_results": {"notes": ["The free electrons' plasma energy is 4.30 eV (5.2 across c and 0.7 along c). The plasmon is given for light polarised across c, where the crystal conducts best. That polarisation's ε₁ first rises through zero at 1.39 eV, but with an ε₂ of 9.2 that is too damped to count as a plasmon. The lowest zero that is sharp, or has little loss, is the plasmon at 11.15 eV.", "Up to 8 eV, the mean ε₂ of the transitions between bands has a local peak of 25 at 2.4 eV. For light polarised across c, the ε₂ of the transitions between bands is already over 1 at 0.3 eV, the lowest energy that is looked at, so no onset is given. A clear window, in which it stays under 1 just above the plasmon, is looked for only where the plasmon lies under 5 eV.", "At 633 nm, by axis, ε is 8.6 + 14i across c and 16 + 26i along c. Depending on the polarisation, it reflects 43% across c and 53% along c, a contrast of 10 points.", "Between 0.5 and 5 eV, a small sphere of it in water absorbs with its most prominent peak at 1.31 eV, where its cross-section for each volume is 11 μm² per μm³ and ε is −2.8 + 8.9i for the polarisation that absorbs most. By 5 eV that cross-section has risen further, to 107. The sphere's plasmon needs ε₁ near −3.5 and a small ε₂.", "From 0.3 eV, the lowest energy that is looked at, to 1.14 eV the crystal is hyperbolic: ε₁ is negative for one polarisation and positive for another, and in both larger in size than ε₂. The loss matters least at 0.76 eV, where ε is −41 + 20i across c and 19 + 7.4i along c. Its upper end is set by the negative ε₁, and just beyond it ε is −9.4 + 9.7i across c."]}, "run_times": {"this_property": ["r²SCAN single point with independent-particle optics (10 atoms, 256 k-points, 128-point k-mesh for the optics, 149 bands, k·p interpolation between the k-points): 2.4 min on 4 vCPUs (AMD EPYC)."]}}